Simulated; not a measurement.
{"formula": "BaMn2(PO4)2", "space_group": "R-3", "property": "magnetocrystalline anisotropy and orbital moments", "method": {"name": "r²SCAN with spin–orbit coupling, in the projected form, by second variation", "program": "dft", "known_error": "On insulators with first-row d³ or high-spin d⁵ ions in our tests, it missed the measured anisotropy by up to 0.35 meV per magnetic atom. On eight of those in the DFT code, second variation missed by up to 0.13 meV, which was half of that crystal's measured value, and gave the wrong sign for one with a tiny anisotropy. r²SCAN has no unique form for spins that can tilt. On 60 random magnets with small cells, in the DFT code but with older PAW data and coarser k-meshes, the spin–orbit part in its multicollinear form, which we trust less, differed from the projected form's by a median of 21%, and had the other sign for 6. In the projected form, second variation came within 10% of self-consistent runs for 56 of the 58 of those that had both."}, "notes": ["Spin–orbit coupling is added to the collinear state by second variation. In r²SCAN the spin moments within atomic spheres are Mn ±4.18 μB. This calculation leaves out the U, so its moments and gap differ from the ground state's. Without spin–orbit coupling, and on a rough k-mesh, the gap is about 3.8 eV.", "The anisotropy is for 0 K, and includes the dipolar energy.", "The remaining notes are on the crystal's structure and ground state.", "In our tests on oxides of divalent Mn or Ni, the gap in r²SCAN with a U was mostly too narrow, by up to 1.8 eV.", "r²SCAN+U can choose the wrong magnetic order, or give one to a crystal that really has none."], "caution": "Some of these results are doubtful; see the notes after them.", "values": {"anisotropy_constant_MJ_per_m3": 0.19, "anisotropy_energy_meV_per_magnetic_atom": 0.097, "easy_axis": "c", "direction_is_clear_of_the_known_error": false}, "structure": {"cell": {"a": 4.981, "c": 22.998}, "sites": [["Ba", "3a", 0, 0, 0], ["Mn", "6c", 0, 0, 0.1739], ["P", "6c", 0, 0, 0.4222], ["O", "6c", 0, 0, 0.3565], ["O", "18f", 0.0207, 0.3045, 0.555]], "relaxed_in": "r²SCAN+U (U = 1.7 eV on Mn)", "starting_structure": "a calculated one, made by putting other elements into a structure from the Materials Project or the Crystallography Open Database and relaxing it with the learned potential PET-OMat"}, "ground_state": {"method": "r²SCAN+U", "program": "dft", "energy_above_hull_meV_per_atom": 0, "magnetic_order": "antiferromagnetic"}, "notes_on_the_results": {"notes": ["In the calculated order, spins are opposed in all of the Mn–Mn pairs at 2.89 Å. The real crystal's pattern can be another.", "The easy axis comes out as c. Spins at right angles to it, along a, cost 0.097 meV per magnetic atom more, so K = 0.188 MJ/m³. In our tests on insulators semilocal functionals have missed by as much as this K, so which direction is easiest is in some doubt.", "In meV per magnetic atom, the energy along a less that along c is made of +0.019 from spin–orbit coupling in second variation and +0.078 from the dipolar fields between the atoms (without a sample's shape). Half the change in each element's spin–orbit energy is Ba +0.000, Mn +0.025, P −0.003, O −0.004. That splits what two elements cause together equally between them, and would add up to the first part if second order were exact.", "Orbital moments projected on orthogonalised (Löwdin) atomic orbitals are all under 0.002 μB.", "The dipolar part is summed over the spin density of the run without spin–orbit coupling. It leaves out each atom's field on itself, taking an atom to be all the points that lie nearest to it.", "In its projected form, r²SCAN sees the spin density only along the direction that is being tested, so a tilt of the spins away from that direction has no exchange field.", "The finest k-mesh has 512 points, with a smearing of 0.05 eV. The directions are compared by their free energies at that smearing. The PAW data and the cutoff, of 594 eV, are the defaults of the DFT code."]}, "run_times": {"this_property": ["r²SCAN single point (13 atoms, 64 k-points, spin-polarised): 31 s on 4 vCPUs (Intel Xeon).", "NumPy and SciPy, dipolar sum over the spin density: 20 s on 4 vCPUs (Intel Xeon).", "r²SCAN single point with force-theorem magnetic anisotropy, continued from the converged state, 2 runs (13 atoms, 64 k-points, spin-polarised): 90 s and 5.3 min (512-point k-mesh for the non-self-consistent bands) on 4 vCPUs (Intel Xeon).", "Together these used 31 vCPU-minutes."]}}